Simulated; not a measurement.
{"formula": "CrFeP", "space_group": "P-62m", "property": "magnetic ground state among collinear orders", "method": {"name": "r²SCAN", "program": "dft", "known_error": "On metals of V to Ni other than oxides and halides in our tests, it told rightly whether a magnet has a net moment or is an antiferromagnet in 82 of 96, made strong magnets' net moments 14% too large on average, and gave moments to 13 of 22 that have no magnetic order. Its competing phases and elements may have used any of our builds. Put on one zero, their energies agreed within 0.13 meV per atom in nine of ten, but about one magnetic run in fifty ended in another state."}, "notes": ["The moments are spins alone, and a site's is that within a sphere whose radius is about 0.4 of its atom's shortest bond.", "A label such as P1 counts that element's sites, in the structure's order.", "r²SCAN puts the magnetic metals Cr, Fe and Co too low in energy beside many of their compounds, so one that has been made can seem unstable, most of all where that element is among its competing phases.", "Plain r²SCAN's moments in the antiferromagnetic metals that we tested were about right where the measured ones are large, but 1 to 2 μB too high where those are about 2 μB or less. Plain r²SCAN also gives moments, small or large, to many metals that have no magnetic order.", "r²SCAN's large moments on Cr made several metals' volumes over 5% too large in our tests."], "caution": "Some of these results are doubtful; see the notes after them.", "values": {"magnetic_order": "antiferromagnetic", "kind_of_order_is_decided_in_this_method": true, "net_moment_μB_per_formula_unit": 0.0, "site_moments_μB": {"Cr": [2.69, -2.69, 2.57, -2.57], "Fe": [0.77, -0.77, 0.45, -0.45], "P1": [0.05, -0.05]}, "list_of_orders": [{"order": "the ground state's order (spins opposed in none of the Fe–Fe pairs at 2.50 Å, 1/3 of the Cr–Fe pairs at 2.68 Å and none of the Cr–Cr pairs at 4.18 Å)", "energy_meV_per_magnetic_atom": -75}, {"order": "spins opposed in 2/3 of the Fe–Fe pairs at 2.50 Å, none of the Cr–Fe pairs at 2.68 Å and none of the Cr–Cr pairs at 4.18 Å (0.7 to 1.7 μB on Fe)", "energy_meV_per_magnetic_atom": -62}, {"order": "spins opposed in 2/3 of the Fe–Fe pairs at 2.50 Å, none of the Cr–Fe pairs at 2.68 Å and 2/3 of the Cr–Cr pairs at 4.18 Å (0.8 to 1.1 μB on Fe)", "energy_meV_per_magnetic_atom": -53}, {"order": "parallel spins on Cr with Fe opposed", "energy_meV_per_magnetic_atom": 0}]}, "structure": {"cell": {"a": 5.813, "c": 3.548}, "sites": [["Cr", "3f", 0.4135, 0, 0], ["Fe", "3g", 0.7501, 0, 0.5], ["P", "1a", 0, 0, 0], ["P", "2d", "1/3", "2/3", 0.5]], "relaxed_in": "r²SCAN", "starting_structure": "a calculated one from the Open Quantum Materials Database"}, "ground_state": {"method": "r²SCAN", "program": "dft", "energy_above_hull_meV_per_atom": 53}, "notes_on_the_results": {"notes": ["By their coarse meshes of k-points, the list's energies can be several meV off.", "The crystal lies 53 meV per atom above another structure of this formula, a measured one (COD 9013159) in space group Pnma.", "Spins are parallel out to 2.64 Å, and opposed in all of the Cr–Fe pairs at 2.75 Å and in 2/3 of the Cr–Cr pairs at 3.03 Å. That leaves out the Fe atoms with smaller moments.", "This is the lowest state found from 21 collinear starts. The list's distances and energies, per magnetic atom, are from rougher runs with fewer k-points, on the structure relaxed from parallel spins. With the two compared states relaxed and with the full k-points, this state lies 85 meV per magnetic atom below parallel spins. The list leaves out further states, from −7.9 up. The atoms that count as magnetic here are all of the Cr and 2/3 of the Fe.", "By our own fit to the orders' energies, the Cr–Cr pairs at 3.06 Å favour opposed spins, yet this order has 1/3 of them parallel. So a non-collinear order, which this search leaves out, may be lower.", "In its magnetic order, a distortion shifts atoms by up to 0.04 Å, which is averaged out in the structure that is given."]}}